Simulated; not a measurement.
{"formula": "Gd3NiAlS7", "space_group": "P6_3", "property": "band gap", "method": {"name": "HSE06, without phonons or spin–orbit coupling", "program": "dft", "known_error": "In our tests on 44 magnetic insulators of 3d metals, HSE06 missed the measured gap, mostly an edge of absorption, by 0.7 eV on average, and was usually too wide."}, "notes": ["Whether the gap is direct is judged in the zone of the magnetic cell, which is twice as large as the crystal's primitive cell and folds its bands.", "HSE06 can open a false gap in a magnetic chalcogenide, pnictide or intermetallic compound of V, Cr, Fe, Co or Ni that is really a metal, or make a real gap far too wide: in one of our tests three times the measured one.", "Excitations within a partly filled d shell can absorb light far below this gap.", "HSE06 with spin–orbit coupling isn't set up here for magnets.", "The remaining notes are on the crystal's structure and ground state.", "r²SCAN can choose the wrong magnetic order, or give one to a crystal that really has none."], "structure": {"cell": {"a": 9.657, "c": 6.162}, "sites": [["Gd", "6c", 0.1553, 0.3765, 0], ["Ni", "2a", 0, 0, 0.3317], ["Al", "2b", "1/3", "2/3", 0.4248], ["S", "2b", "1/3", "2/3", 0.7862], ["S", "6c", 0.0912, 0.5686, 0.274], ["S", "6c", 0.0988, 0.2296, 0.5916]], "relaxed_in": "r²SCAN", "starting_structure": "a calculated one from the Open Quantum Materials Database"}, "values": {"band_gap_eV": 2.9, "gap_type": "indirect", "least_direct_gap_eV": 2.98, "band_gap_with_spin_orbit_eV": null}, "ground_state": {"method": "r²SCAN", "program": "dft", "energy_above_hull_meV_per_atom": 0, "band_gap_eV": 1.6, "magnetic_order": "antiferromagnetic"}, "run_times": {"this_property": ["HSE06 single point with band energies (48 atoms, 6 k-points, bands at 7 k-points, spin-polarised): 3.8 min on 32 vCPUs (AMD EPYC)."]}}